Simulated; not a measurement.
{"formula": "ScCo2SiC", "space_group": "Cmcm", "property": "electric field gradients and quadrupole couplings", "method": {"name": "r²SCAN", "program": "dft", "known_error": "In our tests on 74 crystals, 83 quadrupole couplings of various elements lay typically 10% from the measured ones, and within 25% four times in five, though small ones can be far off."}, "notes": ["The gradients are for atoms at rest. Vzz is the tensor's principal value of largest size. A coupling is the size of eQVzz/h, for the isotope's tabulated quadrupole moment Q (Stone, IAEA, INDC(NDS)-0833, 2021)."], "caution": "Some of these results are doubtful; see the notes after them.", "values": {"sites": {"Sc": {"Vzz_1e21_V_per_m2": 1.22, "asymmetry": 0.73, "Vzz_axis": "along b", "isotope": "45Sc", "quadrupole_coupling_size_MHz": 6.47, "highest_NQR_line_MHz": 1.31}, "Co": {"Vzz_1e21_V_per_m2": 4.39, "asymmetry": 0.27, "isotope": "59Co", "quadrupole_coupling_size_MHz": 44.6, "highest_NQR_line_MHz": 9.49}, "Si": {"Vzz_1e21_V_per_m2": 2.92, "asymmetry": 0.2}, "C": {"Vzz_1e21_V_per_m2": -2.95, "asymmetry": 0.57}}}, "structure": {"cell": {"a": 3.529, "b": 10.294, "c": 6.536}, "sites": [["Sc", "4c", 0, 0.4547, 0.25], ["Co", "8f", 0, 0.1632, 0.055], ["Si", "4c", 0, 0.7314, 0.25], ["C", "4a", 0, 0, 0]], "relaxed_in": "r²SCAN", "starting_structure": "a calculated one, made by putting other elements into a structure from the Materials Project or the Crystallography Open Database and relaxing it with the learned potential PET-OMat"}, "ground_state": {"method": "r²SCAN", "program": "dft", "energy_above_hull_meV_per_atom": 0, "magnetic_order": "none"}, "notes_on_the_results": {"notes": ["At Co, Si and C, a coarser mesh of k-points may change the gradient by up to a quarter, or by 0.04 × 10²¹ V/m² where it is small."]}, "run_times": {"this_property": ["r²SCAN single point with electric field gradients, 2 runs (10 atoms): 15 s (1,600 k-points) and 27 s (3,456 k-points) on 16 vCPUs (AMD EPYC)."]}}